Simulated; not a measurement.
{"formula": "C16H20N10O4S2Zn", "space_group": "P-1", "property": "electric field gradients and quadrupole couplings", "method": {"name": "r²SCAN+rVV10", "program": "dft", "known_error": "In our tests on 74 crystals, 83 quadrupole couplings of various elements lay typically 10% from the measured ones, and within 25% four times in five, though small ones can be far off."}, "notes": ["The gradients are for atoms at rest. Vzz is the tensor's principal value of largest size. A coupling is the size of eQVzz/h, for the isotope's tabulated quadrupole moment Q (Stone, IAEA, INDC(NDS)-0833, 2021). A site's number counts its element's sites in the structure's order.", "Our tests had no ²H, and no ¹⁴N in a molecule. Where water or a CH₃, NH₃ or NH₄ group turns, a measured coupling is an average, and can be far smaller.", "The remaining notes are on the crystal's structure and ground state.", "In a crystal of molecules, the gap in r²SCAN+rVV10 was typically 35 to 45% narrower than by G₀W₀ in our tests."], "caution": "Some of these results are doubtful; see the notes after them.", "structure": {"cell": {"a": 6.502, "b": 9.122, "c": 10.105, "alpha": 67.22, "beta": 80.35, "gamma": 73.49}, "sites": [["Zn", "1a", 0, 0, 0], ["C", "2i", 0.0701, 0.2105, 0.3417], ["C", "2i", 0.1058, 0.7157, 0.2946], ["C", "2i", 0.1969, 0.6251, 0.4257], ["C", "2i", 0.2662, 0.2767, 0.9294], ["C", "2i", 0.3141, 0.8992, 0.2384], ["C", "2i", 0.3482, 0.6773, 0.4654], ["C", "2i", 0.4135, 0.8159, 0.3682], ["C", "2i", 0.4224, 0.1231, 0.603], ["O", "2i", 0.0742, 0.8464, 0.6738], ["O", "2i", 0.242, 0.8555, 0.8952], ["N", "2i", 0.1221, 0.3463, 0.2459], ["N", "2i", 0.1603, 0.853, 0.2027], ["N", "2i", 0.1813, 0.1325, 0.4629], ["N", "2i", 0.188, 0.1674, 0.951], ["N", "2i", 0.3316, 0.1967, 0.483], ["H", "2i", 0.0162, 0.3201, 0.7387], ["H", "2i", 0.0459, 0.4036, 0.1539], ["H", "2i", 0.1493, 0.5144, 0.4964], ["H", "2i", 0.1409, 0.0288, 0.5395], ["H", "2i", 0.1829, 0.8238, 0.8297], ["H", "2i", 0.2514, 0.3788, 0.2582], ["H", "2i", 0.3354, 0.7579, 0.958], ["H", "2i", 0.3596, 1.0079, 0.1605], ["H", "2i", 0.3801, 0.0148, 0.6862], ["H", "2i", 0.4153, 0.6129, 0.5695], ["S", "2i", 0.3725, 0.4286, 0.9009]], "relaxed_in": "r²SCAN+rVV10", "starting_structure": "a measured one from the Crystallography Open Database"}, "values": {"sites": {"Zn": {"Vzz_1e21_V_per_m2": 3.08, "asymmetry": 0.67, "isotope": "67Zn", "quadrupole_coupling_size_MHz": 9.1, "highest_NQR_line_MHz": 2.54}, "C1": {"Vzz_1e21_V_per_m2": 2.46, "asymmetry": 0.31}, "C2": {"Vzz_1e21_V_per_m2": 3.07, "asymmetry": 0.81}, "C3": {"Vzz_1e21_V_per_m2": 2.88, "asymmetry": 0.13}, "C4": {"Vzz_1e21_V_per_m2": -3.28, "asymmetry": 0.01}, "C5": {"Vzz_1e21_V_per_m2": 3.16, "asymmetry": 0.72}, "C6": {"Vzz_1e21_V_per_m2": 3.99, "asymmetry": 0.09}, "C7": {"Vzz_1e21_V_per_m2": 2.65, "asymmetry": 0.31}, "C8": {"Vzz_1e21_V_per_m2": 2.35, "asymmetry": 0.5}, "O1": {"Vzz_1e21_V_per_m2": 11.9, "asymmetry": 0.89, "isotope": "17O", "quadrupole_coupling_size_MHz": 7.35, "highest_NQR_line_MHz": 1.98}, "O2": {"Vzz_1e21_V_per_m2": -13.7, "asymmetry": 0.77, "isotope": "17O", "quadrupole_coupling_size_MHz": 8.46, "highest_NQR_line_MHz": 2.32}, "N1": {"Vzz_1e21_V_per_m2": -8.28, "asymmetry": 0.21, "Vzz_axis": "at 87° to the line to its nearest atom, an H", "isotope": "14N", "quadrupole_coupling_size_MHz": 4.09, "highest_NQR_line_MHz": 3.28}, "N2": {"Vzz_1e21_V_per_m2": -7.16, "asymmetry": 0.21, "Vzz_axis": "at 59° to its shortest bond (to C)", "isotope": "14N", "quadrupole_coupling_size_MHz": 3.54, "highest_NQR_line_MHz": 2.84}, "N3": {"Vzz_1e21_V_per_m2": -9.26, "asymmetry": 0.6, "Vzz_axis": "at 89° to the line to its nearest atom, an H", "isotope": "14N", "quadrupole_coupling_size_MHz": 4.58, "highest_NQR_line_MHz": 4.12}, "N4": {"Vzz_1e21_V_per_m2": -2.9, "asymmetry": 0.14, "Vzz_axis": "towards a neighbouring C", "isotope": "14N", "quadrupole_coupling_size_MHz": 1.43, "highest_NQR_line_MHz": 1.12}, "N5": {"Vzz_1e21_V_per_m2": -10.8, "asymmetry": 0.29, "Vzz_axis": "at 42° to its shortest bond (to C)", "isotope": "14N", "quadrupole_coupling_size_MHz": 5.33, "highest_NQR_line_MHz": 4.39}, "H1": {"Vzz_1e21_V_per_m2": 2.81, "asymmetry": 0.07, "isotope": "2H", "quadrupole_coupling_size_MHz": 0.194, "highest_NQR_line_MHz": 0.149}, "H2": {"Vzz_1e21_V_per_m2": 3.71, "asymmetry": 0.17, "isotope": "2H", "quadrupole_coupling_size_MHz": 0.256, "highest_NQR_line_MHz": 0.203}, "H3": {"Vzz_1e21_V_per_m2": 2.91, "asymmetry": 0.07, "isotope": "2H", "quadrupole_coupling_size_MHz": 0.201, "highest_NQR_line_MHz": 0.154}, "H4": {"Vzz_1e21_V_per_m2": 2.62, "asymmetry": 0.26, "isotope": "2H", "quadrupole_coupling_size_MHz": 0.181, "highest_NQR_line_MHz": 0.148}, "H5": {"Vzz_1e21_V_per_m2": 3.3, "asymmetry": 0.12, "isotope": "2H", "quadrupole_coupling_size_MHz": 0.228, "highest_NQR_line_MHz": 0.178}, "H6": {"Vzz_1e21_V_per_m2": 3.71, "asymmetry": 0.16, "isotope": "2H", "quadrupole_coupling_size_MHz": 0.256, "highest_NQR_line_MHz": 0.202}, "H7": {"Vzz_1e21_V_per_m2": 3.84, "asymmetry": 0.11, "isotope": "2H", "quadrupole_coupling_size_MHz": 0.266, "highest_NQR_line_MHz": 0.207}, "H8": {"Vzz_1e21_V_per_m2": 2.76, "asymmetry": 0.07, "isotope": "2H", "quadrupole_coupling_size_MHz": 0.191, "highest_NQR_line_MHz": 0.147}, "H9": {"Vzz_1e21_V_per_m2": 2.57, "asymmetry": 0.1, "isotope": "2H", "quadrupole_coupling_size_MHz": 0.177, "highest_NQR_line_MHz": 0.138}, "H10": {"Vzz_1e21_V_per_m2": 2.81, "asymmetry": 0.03, "isotope": "2H", "quadrupole_coupling_size_MHz": 0.194, "highest_NQR_line_MHz": 0.147}, "S": {"Vzz_1e21_V_per_m2": 21.5, "asymmetry": 0.06, "isotope": "33S", "quadrupole_coupling_size_MHz": 36.0, "highest_NQR_line_MHz": 18.0}}}, "ground_state": {"method": "r²SCAN+rVV10", "program": "dft", "energy_above_hull_meV_per_atom": 201, "magnetic_order": "none"}, "notes_on_the_results": {"notes": ["By Löwdin's projections, N1's p orbital along the axis of Vzz holds 1.69 electrons, and the two across it 1.29 each on average; N3's p orbital along the axis of Vzz holds 1.60 electrons, and the two across it 1.18 each on average; N5's p orbital along the axis of Vzz holds 1.58 electrons, and the two across it 1.10 each on average. These counts move charge from anions to cations, so they compare only between sites with like neighbours, and to about 0.03 electron. In our tests such counts followed large changes of a gradient, but not always those of about 10%.", "Where the asymmetry is near 1, Vzz's sign and axis say little.", "The remaining notes are on the crystal's structure and ground state.", "Its volume ends 5% smaller than in the measured structure from which it began. The calculation leaves out thermal and zero-point expansion."]}, "run_times": {"this_property": ["r²SCAN+rVV10 single point with electric field gradients (53 atoms, 72 k-points): 23 s on 16 vCPUs (AMD EPYC).", "r²SCAN+rVV10 single point (53 atoms, 72 k-points): 33 s on 16 vCPUs (AMD EPYC).", "Together these used 15 vCPU-minutes."]}}